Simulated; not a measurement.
{"formula": "RbNaTcF6", "space_group": "P-31c", "property": "effective masses", "method": {"name": "r²SCAN without spin–orbit coupling or phonons, as the bare bands' conductivity masses, averaged over each edge's carriers at 300 K", "program": "The DFT code and BoltzTraP2 26.3.1"}, "notes": ["A carrier's mass is the harmonic mean over directions.", "The distance to the next band is the least at one k-point, among the states within 0.1 eV of the edge.", "A density-of-states mass is that of one band with both spins which would hold as many carriers.", "The moments are held in their order, which a real crystal may have lost at 300 K. Another order, even of nearly the same energy, can halve or double a heavy mass.", "Values are capped at 50 mₑ. A heavier mass is only rough, and the interpolation's noise can make it far too light.", "The remaining notes are on the crystal's structure and ground state.", "r²SCAN can choose the wrong magnetic order, or give one to a crystal that really has none."], "caution": "Some of these results are doubtful; see the notes after them.", "values": {"electron_mass_mₑ": "over 50", "electron_masses_by_direction_mₑ": {"in the ab plane": "over 50", "along c": "over 50"}, "electron_density_of_states_mass_mₑ": 27, "effective_density_of_conduction_states_at_300_K_per_cm3": 3.5e+21, "conduction_bottom_at": "Γ", "distance_to_the_next_conduction_band_of_its_spin_eV": 0.0, "distance_to_the_conduction_bottom_of_the_other_spin_eV": 1.38, "hole_mass_mₑ": "over 50", "hole_masses_by_direction_mₑ": {"in the ab plane": "over 50", "along c": "over 50"}, "hole_density_of_states_mass_mₑ": 27, "effective_density_of_valence_states_at_300_K_per_cm3": 3.5e+21, "valence_top_at": "M", "distance_to_the_next_valence_band_of_its_spin_eV": 0.0, "distance_to_the_valence_top_of_the_other_spin_eV": 2.82}, "structure": {"cell": {"a": 5.723, "c": 11.708}, "sites": [["Rb", "2b", 0, 0, 0], ["Na", "2c", "1/3", "2/3", 0.25], ["Tc", "2d", "2/3", "1/3", 0.25], ["F", "12i", 0.0462, 0.3934, 0.6562]], "relaxed_in": "r²SCAN", "starting_structure": "a calculated one from the Alexandria database"}, "ground_state": {"method": "r²SCAN", "program": "dft", "energy_above_hull_meV_per_atom": 24, "magnetic_order": "ferromagnetic", "kind_of_order_is_decided_in_this_method": false}, "notes_on_the_results": {"notes": ["Electrons, whose edge lies at Γ: 130 mₑ in the ab plane and 260 along c, with a harmonic mean of 150. Their density-of-states mass, that of one band with both spins which would hold as many carriers as all their valleys do, is 26.7 mₑ. At the edge's own wavevector, the next band of its spin lies 0.02 eV higher. Among the states within 0.1 eV of the edge, that vertical distance falls to zero. The other spin's edge lies about 1.38 eV higher.", "Holes, whose edge lies at M: 52 mₑ in the ab plane and 130 along c, with a harmonic mean of 65. Their density-of-states mass, that of one band with both spins which would hold as many carriers as all their valleys do, is 27.0 mₑ. At the edge's own wavevector, the next band of its spin lies 0.03 eV lower. Among the states within 0.1 eV of the edge, that vertical distance falls to zero. The other spin's edge lies about 2.82 eV lower.", "The interpolation failed our checks on a uniform k-mesh of 196 points, so these masses are from one of 1,372, with any finer points near the band edges.", "The remaining notes are on the crystal's structure and ground state.", "The magnetic order is undecided, since the lowest states are too close to rank with confidence.", "Without a U, the gap in r²SCAN of a compound with moments on an open d shell can be several times too narrow."], "on_the_method": {"known_error": "We have no test on magnets or on bands as narrow as its electrons' and holes', whose masses depend strongly on the functional, and whose real carriers often hop as small polarons."}}, "run_times": {"this_property": ["r²SCAN single point with band energies, 13 runs (18 atoms, 150 k-points, spin-polarised): from 13 s (bands at 28 k-points) to 77 s (bands at 452 k-points) on 16 vCPUs, summing to 9.3 min.", "BoltzTraP2, band interpolation and Boltzmann transport, 3 runs (18 atoms, 12 bands): from 5 s (128 irreducible k-points) to 34 s (749 irreducible k-points) on 4 vCPUs (AMD EPYC), summing to 45 s.", "Together these used 2.5 vCPU-hours."]}}